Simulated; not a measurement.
{"formula": "La3Fe", "space_group": "Cmcm", "property": "plasma frequency and Fermi velocity", "method": {"name": "r²SCAN", "program": "The DFT code and BoltzTraP2 26.3.1", "known_error": "In our tests on 28 metals, its plasma frequencies missed the measured ones by 13% in the median and were mostly too high, most of all in the magnets Fe and FeSn, at 1.7 and 2.6 times the measured."}, "notes": ["BoltzTraP2 interpolated the bands from 1730 irreducible k-points. The sums over the Fermi surface are at 300 K, without spin–orbit coupling. The plasma frequency is Drude's, unscreened. All electrons are taken to have one mean free path λ, which isn't calculated. Correlations that make electrons heavier are left out.", "These are the figures of the magnetic order that is given, and can change much with that order.", "The remaining notes are on the crystal's structure and ground state.", "r²SCAN puts the magnetic metals Cr, Fe and Co too low in energy beside many of their compounds, so one that has been made can seem unstable, most of all where that element is among its competing phases.", "r²SCAN can give a metal moments that are too large, or that the real one lacks, and can choose the wrong order."], "caution": "The crystal's structure or ground state is in some doubt; see the notes after the results.", "values": {"plasma_frequency_eV": 2.19, "rms_fermi_velocity_1e5_m_per_s": 2.49, "resistivity_times_mean_free_path_1e-16_ohm_m2": 28.0, "lowest_plasma_frequency_eV": 1.64, "highest_plasma_frequency_eV": 2.82, "resistivity_times_mean_free_path_along_best_axis_1e-16_ohm_m2": 17.9, "resistivity_times_mean_free_path_along_worst_axis_1e-16_ohm_m2": 43.1}, "structure": {"cell": {"a": 4.011, "b": 12.588, "c": 9.956}, "sites": [["La", "4c", 0, 0.0773, 0.25], ["La", "8f", 0, 0.3593, 0.0718], ["Fe", "4c", 0, 0.7513, 0.25]], "relaxed_in": "r²SCAN", "starting_structure": "a calculated one from the Alexandria database"}, "ground_state": {"method": "r²SCAN", "program": "dft", "energy_above_hull_meV_per_atom": 159, "magnetic_order": "antiferromagnetic"}, "notes_on_the_results": {"notes": ["The plasma frequency is 2.82 eV along a, 1.93 along c and 1.64 along b, with a root mean square of 2.19. On their own k-mesh, these sums have 0.93 states per eV and atom at the Fermi level.", "The resistivity times λ is 17.9 × 10⁻¹⁶ Ω m² along a, 35.8 along c and 43.1 along b, with a harmonic mean of 28.0.", "The remaining notes are on the crystal's structure and ground state.", "The crystal's relaxation began in space group P2_1/m with 8 atoms in the primitive cell, and ended within 0.03 Å of the higher symmetry of space group Cmcm.", "Another structure of this formula, one built by analogy with a form of La₃Ni, in space group Pnma, lies 9 meV per atom below the crystal."]}, "run_times": {"this_property": ["r²SCAN single point with band energies, 9 runs (8 atoms, 360 k-points, spin-polarised): from 58 s (bands at 577 k-points) to 4.7 min (bands at 320 k-points) on 16 vCPUs, summing to 18 min.", "BoltzTraP2, band interpolation and Boltzmann transport, 4 runs (8 atoms): from 4 s (18 bands, 100 irreducible k-points) to 19 s (18 bands, 1,730 irreducible k-points) on 4 vCPUs (AMD EPYC), summing to 33 s.", "Together these used 4.9 vCPU-hours."]}}